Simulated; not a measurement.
{"formula": "Y5Sn4", "space_group": "P6_3/mcm", "property": "orbital make-up of the electronic states", "method": {"name": "r²SCAN, with Löwdin's projections of the states", "program": "our DFT code", "known_error": "In our tests on 61 crystals, our DFT code and VASP agreed within 0.05 eV on a centre and 1 point on a share nine times in ten, but another choice of orbitals often changes a share by 10 to 60% of itself, and typically moves a centre by 0.1 eV, or by 0.3 for an early metal's d and 0.7 for a metal's p."}, "notes": ["Our DFT code projects the states on free atoms' orbitals, made orthogonal by Löwdin's method, and our own script averages over energy, so counts and shares are approximate.", "A shell's centre is the mean energy of the middle 80% of its filled states, over all its element's atoms, and its marks are the means around their 10% and 90% points. Its count includes its share of the bonds, so a formally empty shell has one too.", "Energies are from the Fermi level, and states are counted down to −17 eV. A shell may have gaps between its marks, so its centre is a mean and needn't be a level. Weight in a distant band can pull a mark far out, and the centre too.", "Densities of states are of both spins, and are converged to about 5%, except beside narrow peaks and in dips. Those at the Fermi level are averaged over about 0.1 eV, so beside a steep edge they take in its tail.", "The rest of the states lies in shells that aren't named, such as most elements' outer s, or in no orbital, as between the atoms. Most metals' empty p shells aren't projected on, so their neighbours' counts and shares take in part of that weight.", "The d shell of Y is wide enough to take in part of the neighbours' states, so its weight in the filled states and at the Fermi level can be too high.", "These states are calculated without spin–orbit coupling, which would split Sn 5p."], "caution": "The crystal's structure or ground state is in some doubt; see the notes after the results.", "structure": {"cell": {"a": 9.331, "c": 6.596}, "sites": [["Y", "4d", "1/3", "2/3", 0], ["Y", "6g", 0.2679, 0, 0.25], ["Sn", "2b", 0, 0, 0], ["Sn", "6g", 0.6103, 0, 0.25]], "relaxed_in": "r²SCAN", "starting_structure": "a calculated one from the Open Quantum Materials Database"}, "values": {"filled_shells": {"Y 4d": {"electrons_per_atom": 2.1, "centre_eV": -1.78, "lower_mark_eV": -5.9, "upper_mark_eV": -0.2}, "Sn 5s": {"electrons_per_atom": 1.4, "centre_eV": -7.26, "lower_mark_eV": -8.3, "upper_mark_eV": -5.2}, "Sn 5p": {"electrons_per_atom": 3.0, "centre_eV": -1.98, "lower_mark_eV": -3.8, "upper_mark_eV": -0.5}}, "states_at_the_fermi_level_per_eV_per_atom": 0.55, "mean_states_per_eV_per_atom_in_ranges_from_the_fermi_level": {"−1.5 to 0 eV": 0.68, "−0.3 to 0 eV": 0.82, "0 to 0.3 eV": 0.49, "0 to 1.5 eV": 0.56}, "shares_at_the_fermi_level_percent": {"Y 4d": 68, "Sn 5p": 26, "Sn 5s": 1, "the rest": 5}, "states_at_the_fermi_level_per_eV_per_atom_of_its_element": {"Y 4d": 0.68, "Sn 5s": 0.012, "Sn 5p": 0.32}}, "ground_state": {"method": "r²SCAN", "program": "our DFT code", "energy_above_hull_meV_per_atom": 70, "magnetic_order": "none"}, "notes_on_the_results": {"notes": ["Within 1.5 eV of the Fermi level the density of states, per eV and atom and averaged over about 0.1 eV, is highest (1.00) at +0.45 eV. It stays above half of that from +0.18 to +0.88 eV. Within 1.5 eV of the Fermi level it is lowest (0.26) at +1.30 eV.", "The remaining notes are on the crystal's structure and ground state.", "The crystal lies 70 meV per atom above another structure of this formula, one from the Materials Project in space group Pnma."]}, "run_times": {"this_property": ["Our DFT code, r²SCAN single point with density of states (18 atoms, 150 k-points, 640-point k-mesh for the density of states): 49 s on 16 vCPUs (Intel Xeon)."]}}